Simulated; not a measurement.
{"formula": "Y2RhPt3Ga4", "space_group": "P-4m2", "property": "plasma frequency and Fermi velocity", "method": {"name": "r²SCAN", "program": "The DFT code and BoltzTraP2 26.3.1", "known_error": "In our tests on 28 metals, its plasma frequencies missed the measured ones by 13% in the median and were mostly too high, most of all in the magnets Fe and FeSn, at 1.7 and 2.6 times the measured."}, "notes": ["BoltzTraP2 interpolated the bands from 720 irreducible k-points. The sums over the Fermi surface are at 300 K, without spin–orbit coupling. The plasma frequency is Drude's, unscreened. All electrons are taken to have one mean free path λ, which isn't calculated. Correlations that make electrons heavier are left out."], "values": {"plasma_frequency_eV": 4.48, "rms_fermi_velocity_1e5_m_per_s": 4.68, "resistivity_times_mean_free_path_1e-16_ohm_m2": 13.2, "lowest_plasma_frequency_eV": 3.79, "highest_plasma_frequency_eV": 4.79, "resistivity_times_mean_free_path_along_best_axis_1e-16_ohm_m2": 11.8, "resistivity_times_mean_free_path_along_worst_axis_1e-16_ohm_m2": 17.6}, "structure": {"cell": {"a": 4.163, "c": 10.476}, "sites": [["Y", "2g", 0, 0.5, 0.2459], ["Rh", "1a", 0, 0, 0], ["Pt", "1b", 0.5, 0.5, 0], ["Pt", "2g", 0, 0.5, 0.6378], ["Ga", "1c", 0.5, 0.5, 0.5], ["Ga", "1d", 0, 0, 0.5], ["Ga", "2g", 0, 0.5, 0.8713]], "relaxed_in": "r²SCAN", "starting_structure": "a calculated one from the Alexandria database"}, "ground_state": {"method": "r²SCAN", "program": "dft", "energy_above_hull_meV_per_atom": 11, "magnetic_order": "none"}, "notes_on_the_results": {"notes": ["The plasma frequency is 4.79 eV in the ab plane and 3.79 along c, with a root mean square of 4.48. On their own k-mesh, these sums have 0.64 states per eV and atom at the Fermi level.", "The resistivity times λ is 11.8 × 10⁻¹⁶ Ω m² in the ab plane and 17.6 along c, with a harmonic mean of 13.2."]}, "run_times": {"this_property": ["r²SCAN single point with band energies (10 atoms, 256 k-points, bands at 50 k-points): 29 s on 4 vCPUs (AMD EPYC).", "r²SCAN single point with band energies, 6 runs (10 atoms, 256 k-points): from 13 s (bands at 126 k-points) to 28 s (bands at 720 k-points) on 16 vCPUs (AMD EPYC), summing to 2.3 min.", "BoltzTraP2, band interpolation and Boltzmann transport, 4 runs (10 atoms): from 8 s (8 bands, 50 irreducible k-points) to 11 s (9 bands, 720 irreducible k-points) on 4 vCPUs (AMD EPYC), summing to 35 s.", "Together these used 41 vCPU-minutes."]}}